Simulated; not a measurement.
{"film": "TiSi2", "face": "C54-TiSi₂(131)", "precursor": "Ti(C6H6)2", "co_reactants": ["Si3H8"], "abbreviations": {"C6H6": "benzene, C6H6"}, "about": "A calculated cycle of thermal atomic layer deposition (ALD), in growth on one face of the film itself, so it says nothing of nucleation on another material. Its values are calculated, and use a measurement only where they say so. The precursor and the process may never have been tried, and volatility wasn't calculated. * marks an adsorbed species, (g) a gas and (s) a solid. Formulas show which atoms are joined, and no multiple bonds.", "caveat": "In rev-vdW-DF2's tests of this slab with Cl, CO and an adatom, a finer k-mesh than the energies' moved an energy of adsorption by up to 0.01 eV (0.8%), a wider cell (where the site was the same) by 0.008 eV (0.5%), and more held layers by 0.01 eV (0.7%), where the percentages are of those energies' mean size. By rev-vdW-DF2's static energies this ending would take up more Si even at the film's Si-poor limit, so a lone fragment here binds to a face that would probably be partly covered. The film is taken to be this form of the crystal, though it may grow in another, or be amorphous.", "series": ["Thermal ALD on C54-TiSi₂(131) with Si3H8, in which the metal's precursor changes", "Thermal ALD on C54-TiSi₂(131) from Ti(C6H6)2, in which the co-reactant changes", "Thermal ALD from Ti(C6H6)2 and Si3H8, in which the film or its face changes"], "conditions": "Ti(C6H6)2 at 10 Pa for 2 s, then Si3H8 at 100 Pa for 10 s, each followed by 5 s in vacuum.", "method": {"slab": "The slab was cut from the crystal at rev-vdW-DF2's lattice (a = 4.805, b = 8.267, c = 8.541 Å), and is 7.5 Å thick, with its lowest 50% of atoms held and Si and Ti outermost. In rev-vdW-DF2 its surface energy is 10% above that of the lowest face that was tried, (111), at chemical potentials midway between those of the film's equilibria with its two neighbouring solids.", "dft": "Plane-wave PAW DFT in our DFT code. Each adsorbed fragment and each step was calculated alone on a slab about 11 to 14 Å wide. Learned potentials proposed poses and paths, and rev-vdW-DF2 gave the structures and the adsorbates' harmonic vibrations. r²SCAN+rVV10, optB88-vdW and RPBE are single points on those. optB88-vdW is close kin to rev-vdW-DF2, so their agreement shows little. RPBE has no dispersion, and can leave a molecule unbound on those structures, which acts as a false barrier to its landing, so its kinetics means little for bulky precursors.", "network": "The steps were listed by rule: the loss of each ligand, the scissions of small fragments, chosen transfers of H and of ligands, and the ways to volatile products. A step outside that list may be faster. A metal complex or silane that any of our cycles doses is taken only in the pose in which it lands, even where a step makes it on the face. Some have a form that is lower by 0.2 to about 2 eV, so such a step can be far too slow. A larger ligand breaks down only by the one or two routes that a rough search with the learned potential PET-MAD found easiest, and takes H in one order. That choice matters: for one Ru precursor, adding other cycles' carbon fragments cut the growth 7 to 600 times, and the precursor's own deposition thousands of times.", "rates": "Harmonic transition-state theory, on the adsorbates' own modes less a saddle's lowest, with those under 50 cm⁻¹ raised to that, and ideal gases with their full entropy. There's no tunnelling, and equivalent paths count once. Diffusion and a molecule's landing in its adsorbed state are assumed to have no barrier. An atom joins or leaves a solid, with no barrier, as a bare adatom. On a flat face a lone one usually lies well above the solid, so the last ligand may leave more easily at a real step or island. A metal atom can also do so with one of the face's O, as at a kink, and in a further run with one halogen. Either can give etching, which may or may not be real. Where DFT's layers of a compound film's own elements, or of Al or Zn, gather into islands, atoms also pass straight between those and the solids, which can speed etching as well as growth, though a step's values are a lone adatom's. Other atoms first have to leave theirs.", "simulation": "Our own mean-field rate equations, with 15 sites a nm² and nothing fitted to measurements, ran from the clean face for up to 100 cycles. Residues can go on building up for thousands, so even a growth that isn't marked as still changing may later fall, or stop. By-products never return, one with a metal, Si or B but no C or H leaves no faster than its vapour pressure in that functional allows (where it isn't also a reactant, and the calculated solids and 100 Pa of O2 can make it up; RPBE's is often many powers of ten above the others', and can give false etching), and the face keeps its structure. In a cycle, residues stay on top and block the face, and a solid that their chemical potentials favour is only noted. The precursor was also run by itself, on the steps that all its cycles on this face share, and once more with its metal's carbides, nitrides, oxides and phosphides free to grow and one atomic layer of the film within reach. Any carbon of its own can also become graphite, with no barrier, in a third such run, and in no other. In those three its own O, and its N except on a nitride, are crowded as its other fragments are. No other solid has a surface of its own, so the model can miss the growth of an oxide that ends a real window. The cycles ended sooner only where they repeated exactly, or were very slow to integrate. Any others are marked as still changing if their deposit varied by over 5% plus 0.005 atoms a nm² in the last 30, unless they swing. A swing's mean can depend on the time steps. The metal and each calculated compound of the film's two elements can grow, with no barrier to nucleation or to mixing, though a bare metal atom reaches a compound only through its pure solid, and one atomic layer of the earlier film can react in each cycle, or in the whole of a reactant's run by itself. Many windows rest on that depth. Si or B that nothing takes up stays adsorbed, so its dose limits itself by assumption. Bare foreign adatoms that are under 1e-20 a site name no solid, unless the face also holds islands of them, or bare carbon chains.", "crowding": "A fragment's binding weakens as in DFT's layers of it, or of one with the same two or more atoms other than H, and steeply beyond the densest, which a small cell can make too sharp for a large ligand. Any other, and NH3, is raised by the layer's spreading pressure times its van der Waals footprint, and if it's volatile by at most its binding. Any attraction in DFT's layers is left out, unless single atoms gather into islands. A gas with a calculated vapour pressure counts as volatile above 1e-4 Pa, a sharp switch that can itself start or stop the growth. Only this cycle's own layers lend their curves, so another cycle on this face may crowd the same fragment differently. A molecule that may lie on top of the layer takes almost no room, so one that evaporates slowly can pile up past a layer. A metal complex's saddle is raised as its reactants are, and any other by the mean of its two sides. There are no hydrogen bonds between unlike species, so NH3 and H2O are hindered too much. In 5678 of our rev-vdW-DF2 calculations of a fragment or a saddle in a layer of another, made after this rule was chosen, the mean rise was 0.52 eV, and 0.80 eV by this rule, whose mean error was 0.50 eV (77% of the rises' mean size). 40% of those layers were of O, CO, Cl or F, and 75% on pure metals. A full layer can jam, since a step's products need their whole size in it, which can give a false lack of growth. Growth can be very sensitive to those sizes: making one residue 7% smaller cut one cycle's a hundredfold, and giving fragments that differ only in H their own sizes, in place of one, moved some onsets by over 200 K, in several functionals alike. The model also assumes that H crowds only H, that bare metal atoms crowd only each other, that a co-reactant's own O, N, halogen, Si, B, Al or Zn species crowd only each other (but for O beside a halide or oxide precursor), and that all the rest crowd each other. In DFT's layers those groups do crowd each other. The assumption stands in for a real layer's defects and for reactions on top of it, so the groups' amounts can add up to more than a real face holds. One further run has a single group. Where a layer was calculated in two cells, and its lone fragment binds more strongly in the wider one than in the narrower, that gain is left out, as is any smaller repulsion."}, "checks_against_measurements": ["This model missed our pass mark against published processes (70% of each outcome right, and temperatures within 50 K, better than guessing their median and 75% in order). So did an earlier version, whose cases guided its changes. It ran at its own doses, on flat faces, and is fitted to no case, but wasn't built blind to any. Growth counted, self-limited or not, at any temperature that the paper tried, unless one foreign solid stayed favoured. The figures are rev-vdW-DF2's. Its new cases are too few for a pass. Of 6 processes that grew the metal, it grew it in 3, but all of those are just old cases with one more dose. In 6 that grew an oxide or a nitride, it grew no metal, but nothing else either. For 7 precursors, its temperatures of decomposition were a mean 219 K from the published ones (42% of the absolute temperature; +162 K with its sign), or 120 K (23%; +40 K) if their carbon can become graphite, against 85 K for guessing their median. Many of the published ones are only upper bounds, and one is disputed. On the old cases, which are no test of the changes, it grew the metal in 19 of the 24 that did (RPBE in 4, and rev-vdW-DF2 in 2 if every adsorbate crowds every other), and wrongly in 3 of the 11 that didn't. It was off by 78 K (16%; +58 K) in 18 lowest reported temperatures of growth, against 47 K for guessing, and by 267 K (50%; +255 K) in 8 of decomposition, or 126 K (24%; +37 K) with graphite, against 86 K. Temperatures outside 50 to 650 °C count as those ends, and without graphite 9 of the 15 precursors didn't decompose below 650 °C. Most of the processes that grew the metal burn the ligands of Ru, Rh or Ir, and none confirms the model's growth from a chloride, or of a silicide or an aluminide.", "The model also missed our pass mark on published processes for Co, Cu, Ni, Pt, W and four nitrides, with no silicide or aluminide among them. They were listed beforehand, but the model was then changed after runs on closely related cycles, and a few weren't calculated. In rev-vdW-DF2 it grew the metal in 13 of 15 that did (7 if every adsorbate crowds every other, and 4 in RPBE), though two of those were only a Cu precursor's own decomposition. The count stayed at 13 until more of nitrogen's steps were added, which made it 14, but that came after these results had been seen, so the gain is no test. It grew the metal in just 2 of 12 more that had been set aside as poorer tests. It grew a conducting nitride in 2 of 10 that did, and only from 450 °C. Of 28 that gave an oxide, another nitride or nothing, it wrongly grew the conductor in 11 (4 with that crowding), and nothing in 14. With O₂ or O₃ as the only co-reactant, all 12 processes of Co, Cu, Ni and W really gave oxides, but it gave the metal in 7. It was off by a mean 122 K (23% of the absolute temperature; +89 K with its sign) in 11 lowest reported temperatures of growth, most of all on the nitrides, against 79 K for guessing their median. In 11 temperatures of decomposition, many only bounds and none on Cu or Ni, it was off by 264 K (51%; +264 K), or 135 K (26%; +84 K) with graphite, against 66 K. Those figures count as 650 °C the 2 that didn't grow below that, and the 7 that didn't decompose (1 with graphite).", "Against the tabulated enthalpies of 26 whole reactions of 12 precursors (halides, carbonyls and RuO₄), for each molecule of precursor, the mean absolute error was 1.57 eV (47% of the mean size) in rev-vdW-DF2, 1.59 (47%) in r²SCAN+rVV10, 1.94 (57%) in optB88-vdW and 1.76 (52%) in RPBE. Every one was too far uphill in every method, so the methods' spread doesn't show this error. VASP repeated three of them in all but RPBE, and was a further 0.05 to 0.36 eV uphill (2% to 13% of the error). In rev-vdW-DF2, 93 differences between them of over 0.3 eV (5.1 on average) were 15% off, and 95% had the right sign. So rev-vdW-DF2 missed our pass mark (0.5 eV and 15%). For 3 that burn two precursors' ligands, the mean absolute error was 5.53 eV (8.9% of the mean size) in rev-vdW-DF2, 4.46 (7.1%) in r²SCAN+rVV10, 5.67 (9.1%) in optB88-vdW and 4.88 (7.8%) in RPBE. So rev-vdW-DF2 missed our pass mark (the same).", "Against 15 barriers of small molecules on Ru, Rh, Ir and NiAl, derived from measurements (three are those of functionals that match molecular beams, one of them RPBE), the mean absolute error was 0.41 eV (46% of the mean size) in rev-vdW-DF2, 0.50 (55%) in r²SCAN+rVV10, 0.35 (39%) in optB88-vdW and 0.16 (18%) in RPBE. On average rev-vdW-DF2 put the 7 from the gas 0.56 eV (77%) too low, the 5 splittings on the surface 0.29 eV (31%) too low and the 3 recombinations 0.28 eV (22%) too high. In rev-vdW-DF2, 29 differences between them of over 0.2 eV (0.87 on average) were 58% off, and 86% had the right sign. So rev-vdW-DF2 missed our pass mark (0.2 eV and 25%, with differences under 50% off and 85% right in sign). RPBE met it. Trends between faces are barely tested. No measured case had a halogen, a precursor or a large ligand, or was on Mo or a silicide.", "Against 9 binding energies of H, O and small molecules on Ru, Rh and Ir, derived from measurements, the mean absolute error was 0.33 eV (29% of the mean size) in rev-vdW-DF2, 0.49 (43%) in r²SCAN+rVV10, 0.33 (29%) in optB88-vdW and 0.29 (25%) in RPBE. In rev-vdW-DF2, all of them were too strong. RPBE's error is mostly that of NH₃ and two alkanes, which it binds too weakly or not at all. In rev-vdW-DF2, 7 differences between them of over 0.2 eV (0.61 on average) were 25% off, and 100% had the right sign. So rev-vdW-DF2 missed our pass mark (0.2 eV and 25%, with differences under 50% off and 85% right in sign). Trends between faces are barely tested. No measured case had a halogen, a precursor or a large ligand, or was on Mo or a compound."], "this_network": {"fragments": 57, "steps": {"with a saddle": 70, "with an estimated top": 2}, "layers": 11}, "how_steps_are_given": "Each functional's list is the reaction energy and the barrier (electronic, in eV), and log10 of the rate constant per second at 200, 300 and 400 °C. All are for the bare face, and count from reactants that lie apart, so crowding changes them. A rate is the constant times each reactant's coverage, and a landing's is for one site at its dose's pressure. The bonds and the prefactor are rev-vdW-DF2's, and the prefactor goes with the electronic barrier at 300 °C. The lists of fastest steps rank only scissions, chosen transfers and desorption, and not additions or most other reverse steps, which may be faster.", "cycle": {"simulation": "rev-vdW-DF2's at 400 °C", "outcome": "no growth of TiSi2, with solid SiC favoured", "route": "A closed route for one unit of film, which doesn't run at any useful rate. It's pieced together from the commonest steps in any of that simulation's cycles, with a preference for taking up a co-reactant and for ordinary by-products.", "net": {"reaction": "Ti(C6H6)2(g) + 2/3 Si3H8(g) → TiSi2(s) + 2 C6H6(g) + 8/3 H2(g)", "electronic energy, and free energy at 200, 300 and 400 °C with each gas at 1 bar, in eV": {"rev-vdW-DF2": [-2.07, -3.68, -3.99, -4.3], "r²SCAN+rVV10": [-1.93, -3.54, -3.85, -4.17], "optB88-vdW": [-1.78, -3.39, -3.7, -4.02], "RPBE": [-2.15, -3.75, -4.07, -4.38]}, "agreement": "The functionals agree on the sign at 300 °C, where they differ by up to 0.37 eV, or 9% of its mean size.", "by_other_methods": {"about": "Enthalpy at 298 K, partly from measurement. The gases and the solid's free atoms are in each method, in Gaussians, with rev-vdW-DF2's vibrations. The atoms condense by their elements' measured enthalpies of sublimation (CRC Handbook, 2000), and a compound forms from its elements in rev-vdW-DF2. It has no spin–orbit coupling, whose lowering of a heavy atom would put deposition further downhill. No rate or simulation uses it. Against the tabulated enthalpies of 12 reductions of gaseous halides and oxides by H₂, the mean absolute error was 0.46 eV (20% of the mean size) in ωB97M-V, 0.55 (23%) in ωB97M(2) and 0.35 (15%) in CCSD(T). So ωB97M-V missed our pass mark (0.5 eV and 15%). On the 26 reactions by which the slabs' methods were checked, the mean absolute error was 0.72 eV (21% of the mean size) in ωB97M-V, 0.85 (25%) in ωB97M(2) and 0.32 (9.4%) in CCSD(T). On the 3 that burn ligands, the mean absolute error was 1.68 eV (2.7% of the mean size) in ωB97M-V, 1.68 (2.7%) in ωB97M(2) and 0.32 (2.1%) in CCSD(T) (on the 1 that gave a value). No scored case had Rh or Ir.", "enthalpy_at_25_°C_eV": {"CCSD(T)": -2.22, "ωB97M-V": -3.03, "ωB97M(2)": -2.31}}}, "doses": [{"dose": "Ti(C6H6)2", "sum": "Ti(C6H6)2(g) + 2 Si* → TiSi2(s) + 2 C6H6(g)", "steps": [{"step": "Ti(C6H6)2(g) → Ti(C6H6)2*", "rev-vdW-DF2": [-1.41, 0.0, 3.8, 3.7, 3.7], "r²SCAN+rVV10": [-1.49, 0.0, 3.8, 3.7, 3.7], "optB88-vdW": [-1.49, 0.0, 3.8, 3.7, 3.7], "RPBE": [-0.2, 0.0, 1.4, 1.3, 1.2]}, {"step": "Ti(C6H6)2* → Ti(C6H6)* + C6H6*", "times": "2", "rev-vdW-DF2": [-2.03, 0.56, 6.2, 7.1, 7.8], "r²SCAN+rVV10": [-2.06, 0.59, 5.9, 6.9, 7.6], "optB88-vdW": [-1.97, 0.55, 6.3, 7.2, 7.9], "RPBE": [-1.34, 1.08, 0.6, 2.6, 3.9], "bonds_at_the_saddle": "Ti–C 2.32 Å", "log10_prefactor": 12.0}, {"step": "Ti(C6H6)* → Ti(cyclo[CCHCHCHCHCH])* + H*", "rev-vdW-DF2": [0.29, 0.98, 3.7, 5.3, 6.5], "r²SCAN+rVV10": [0.31, 0.98, 3.7, 5.3, 6.4], "optB88-vdW": [0.42, 1.0, 3.5, 5.1, 6.3], "RPBE": [0.64, 1.06, 2.8, 4.6, 5.8], "bonds_at_the_saddle": "C–H 1.75 Å", "log10_prefactor": 13.9}, {"step": "Ti(cyclo[CCHCHCHCHCH])* → Ti* + cyclo[CCHCHCHCHCH]*", "rev-vdW-DF2": [0.74, 1.7, -4.6, -1.5, 0.7], "r²SCAN+rVV10": [0.84, 1.79, -5.6, -2.3, 0.1], "optB88-vdW": [0.66, 1.59, -3.4, -0.5, 1.6], "RPBE": [0.83, 1.79, -5.6, -2.3, 0.0], "bonds_at_the_saddle": "Ti–C 2.29 Å", "log10_prefactor": 13.5}, {"step": "Ti(C6H6)* + cyclo[CCHCHCHCHCH]* → Ti(cyclo[CCHCHCHCHCH])(C6H6)*", "rev-vdW-DF2": [0.38, 1.14, 2.0, 4.1, 5.6], "r²SCAN+rVV10": [0.36, 1.19, 1.4, 3.7, 5.2], "optB88-vdW": [0.24, 1.04, 3.1, 5.0, 6.4], "RPBE": [0.13, 0.82, 5.4, 6.9, 8.0], "bonds_at_the_saddle": "Ti–C 3.13 Å", "log10_prefactor": 14.1}, {"step": "Ti(cyclo[CCHCHCHCHCH])(C6H6)* + H* → Ti(C6H6)2*", "rev-vdW-DF2": [1.54, 2.09, -9.9, -6.1, -3.4], "r²SCAN+rVV10": [1.58, 2.18, -10.9, -6.9, -4.1], "optB88-vdW": [1.58, 2.17, -10.7, -6.8, -4.0], "RPBE": [0.92, 2.03, -9.3, -5.6, -3.0], "bonds_at_the_saddle": "C–H 1.69 Å", "log10_prefactor": 12.3}, {"step": "C6H6* → C6H6(g)", "times": "2", "rev-vdW-DF2": [1.46, 1.46, 2.0, 4.5, 6.3], "r²SCAN+rVV10": [1.47, 1.47, 1.9, 4.4, 6.2], "optB88-vdW": [1.42, 1.42, 2.4, 4.9, 6.6], "RPBE": [0.1, 0.1, 13.0, 13.1, 13.1], "log10_prefactor": 17.4}, {"step": "Ti* → Ti(s)", "reaction_energy_eV": {"rev-vdW-DF2": -0.28, "r²SCAN+rVV10": -0.21, "optB88-vdW": -0.27, "RPBE": -0.27}}, {"step": "1/2 Ti(s) + Si* → 1/2 TiSi2(s)", "times": "2", "reaction_energy_eV": {"rev-vdW-DF2": -0.21, "r²SCAN+rVV10": -0.22, "optB88-vdW": -0.13, "RPBE": -0.18}}]}, {"dose": "Si3H8", "sum": "2/3 Si3H8(g) → 8/3 H2(g) + 2 Si*", "steps": [{"step": "Si3H8(g) → Si3H8*", "times": "2/3", "rev-vdW-DF2": [-2.23, 0.0, 4.9, 4.9, 4.8], "r²SCAN+rVV10": [-2.44, 0.0, 4.9, 4.9, 4.8], "optB88-vdW": [-1.89, 0.0, 4.9, 4.9, 4.8], "RPBE": [-0.68, 0.0, 4.9, 4.2, 3.4]}, {"step": "Si3H8* → SiH3SiH2SiH2* + H*", "times": "2/3", "rev-vdW-DF2": [-0.61, 0.12, 13.0, 13.1, 13.1], "r²SCAN+rVV10": [-0.5, 0.28, 11.3, 11.7, 12.0], "optB88-vdW": [-0.65, 0.09, 13.0, 13.1, 13.1], "RPBE": [-0.66, 0.11, 13.0, 13.1, 13.1], "bonds_at_the_saddle": "Si–H 1.93 Å", "log10_prefactor": 14.1}, {"step": "SiH3SiH2SiH2* → SiH2SiH2* + SiH3*", "times": "2/3", "rev-vdW-DF2": [-0.6, 0.52, 7.5, 8.5, 9.1], "r²SCAN+rVV10": [-0.78, 0.61, 6.6, 7.7, 8.5], "optB88-vdW": [-0.6, 0.49, 7.9, 8.8, 9.4], "RPBE": [-0.66, 0.53, 7.4, 8.4, 9.1], "bonds_at_the_saddle": "Si–Si 2.75 Å", "log10_prefactor": 13.1}, {"step": "SiH2SiH2* → 2 SiH2*", "times": "2/3", "rev-vdW-DF2": [-0.94, 0.19, 10.8, 11.1, 11.3], "r²SCAN+rVV10": [-1.1, 0.22, 10.5, 10.9, 11.1], "optB88-vdW": [-0.88, 0.24, 10.2, 10.6, 10.9], "RPBE": [-0.9, 0.26, 10.0, 10.5, 10.8], "bonds_at_the_saddle": "Si–Si 2.76 Å", "log10_prefactor": 12.8}, {"step": "SiH3* → SiH2* + H*", "times": "2/3", "rev-vdW-DF2": [-0.07, 0.37, 9.9, 10.6, 11.0], "r²SCAN+rVV10": [-0.07, 0.4, 9.7, 10.3, 10.8], "optB88-vdW": [-0.06, 0.36, 10.0, 10.7, 11.1], "RPBE": [-0.03, 0.41, 9.5, 10.2, 10.7], "bonds_at_the_saddle": "Si–H 2.75 Å", "log10_prefactor": 13.8}, {"step": "SiH2* → SiH* + H*", "times": "2", "rev-vdW-DF2": [0.02, 0.31, 10.5, 11.0, 11.4], "r²SCAN+rVV10": [0.13, 0.35, 10.1, 10.7, 11.1], "optB88-vdW": [0.03, 0.34, 10.2, 10.7, 11.2], "RPBE": [0.09, 0.32, 10.4, 10.9, 11.3], "bonds_at_the_saddle": "Si–H 2.15 Å", "log10_prefactor": 13.7}, {"step": "SiH* → Si* + H*", "times": "2", "rev-vdW-DF2": [-0.06, 0.19, 11.5, 11.9, 12.1], "r²SCAN+rVV10": [-0.04, 0.22, 11.2, 11.6, 11.8], "optB88-vdW": [-0.04, 0.22, 11.2, 11.6, 11.8], "RPBE": [-0.04, 0.19, 11.6, 11.9, 12.1], "bonds_at_the_saddle": "Si–H 1.98 Å", "log10_prefactor": 13.5}, {"step": "2 H* → H2*", "times": "8/3", "rev-vdW-DF2": [0.09, 0.53, 7.7, 8.7, 9.4], "r²SCAN+rVV10": [0.08, 0.51, 8.0, 8.9, 9.5], "optB88-vdW": [0.07, 0.58, 7.2, 8.2, 9.0], "RPBE": [0.02, 0.5, 8.0, 8.9, 9.6], "bonds_at_the_saddle": "H–H 1.12 Å", "log10_prefactor": 13.3}, {"step": "H2* → H2(g)", "times": "8/3", "rev-vdW-DF2": [0.39, 0.39, 10.4, 10.9, 11.3], "r²SCAN+rVV10": [0.43, 0.43, 9.9, 10.5, 11.0], "optB88-vdW": [0.38, 0.38, 10.4, 11.0, 11.3], "RPBE": [0.17, 0.17, 12.7, 12.8, 12.9], "log10_prefactor": 14.3}]}]}, "competing_reactions": {"fastest_steps_of_each_reactant_and_ligand": {"Ti(C6H6)2*": [{"step": "Ti(C6H6)2* → Ti(cyclo[CCHCHCHCHCH])(C6H6)* + H*", "rev-vdW-DF2": [-1.54, 0.54, 7.1, 7.9, 8.4], "r²SCAN+rVV10": [-1.58, 0.6, 6.5, 7.3, 7.9], "optB88-vdW": [-1.58, 0.59, 6.6, 7.4, 8.0], "RPBE": [-0.92, 1.11, 1.1, 2.9, 4.1], "bonds_at_the_saddle": "C–H 1.69 Å", "log10_prefactor": 12.6}, {"step": "Ti(C6H6)2* → Ti(C6H6)* + C6H6*", "values": "as above"}, {"step": "Ti(C6H6)2* → Ti(C6H6)2(g)", "rev-vdW-DF2": [1.41, 1.41, 2.4, 4.8, 6.5], "r²SCAN+rVV10": [1.49, 1.49, 1.6, 4.2, 6.0], "optB88-vdW": [1.49, 1.49, 1.6, 4.2, 5.9], "RPBE": [0.2, 0.2, 13.0, 13.1, 13.1], "log10_prefactor": 17.3}], "Si3H8*": [{"step": "Si3H8* → SiH3SiH2SiH2* + H*", "values": "as above"}, {"step": "Si3H8* → SiH3SiHSiH3* + H*, with no saddle by assumption", "note": "Many starts of Si3H8* fell apart as they relaxed on the learned potential PET-MAD, so the simulation lets it split and rejoin with no saddle, beside any path that has one. DFT didn't test that.", "reaction_energy_eV": {"rev-vdW-DF2": -0.62, "r²SCAN+rVV10": -0.6, "optB88-vdW": -0.65, "RPBE": -0.61}}, {"step": "Si3H8* → SiH3SiHSiH3* + H*", "rev-vdW-DF2": [-0.62, 0.12, 12.1, 12.3, 12.5], "r²SCAN+rVV10": [-0.6, 0.14, 11.9, 12.1, 12.3], "optB88-vdW": [-0.65, 0.11, 12.2, 12.4, 12.6], "RPBE": [-0.61, 0.12, 12.1, 12.3, 12.5], "bonds_at_the_saddle": "Si–H 2.16 Å", "log10_prefactor": 13.4}, {"step": "Si3H8* → Si3H8(g)", "rev-vdW-DF2": [2.23, 2.23, -4.1, 0.1, 3.0], "r²SCAN+rVV10": [2.44, 2.44, -6.4, -1.8, 1.4], "optB88-vdW": [1.89, 1.89, -0.5, 3.1, 5.5], "RPBE": [0.68, 0.68, 12.4, 13.1, 13.1], "log10_prefactor": 19.7}], "C6H6*": [{"step": "C6H6* → C6H6(g)", "values": "as above"}, {"step": "C6H6* → cyclo[CCHCHCHCHCH]* + H*", "rev-vdW-DF2": [0.11, 1.37, -0.1, 2.1, 3.7], "r²SCAN+rVV10": [0.12, 1.45, -0.9, 1.5, 3.2], "optB88-vdW": [0.15, 1.47, -1.2, 1.3, 3.0], "RPBE": [0.29, 1.57, -2.2, 0.4, 2.3], "bonds_at_the_saddle": "C–H 1.67 Å", "log10_prefactor": 14.2}]}, "the_precursor_alone": {"about": "One dose and purge of the precursor on the clean face at 400 °C, in rev-vdW-DF2's simulation.", "gases_given_off_less_taken_up_per_nm2": {"H2(g)": 6.0, "Ti(C6H6)2(g)": -1.6, "C6H6(g)": 0.32, "C2H2(g)": 0.07}, "left_on_each_nm2": {"C2*": 3.3, "Si*": 3.1, "CHCHCC*": 1.9, "CCCHCHCC*": 0.35, "CCHC*": 0.11}, "one_of_its_routes": "TiSi2(s) + Ti(C6H6)2(g) → 2 TiSi(s) + 2 CCCHCHCC* + 4 H2(g)", "steps": [{"step": "Ti(C6H6)2(g) → Ti(C6H6)2*", "values": "as above"}, {"step": "Ti(C6H6)2* → Ti(cyclo[CCHCHCHCHCH])(C6H6)* + H*", "values": "as above"}, {"step": "Ti(cyclo[CCHCHCHCHCH])(C6H6)* → Ti(C6H6)* + cyclo[CCHCHCHCHCH]*", "rev-vdW-DF2": [-0.38, 0.76, 4.7, 6.1, 7.1], "r²SCAN+rVV10": [-0.36, 0.83, 4.0, 5.5, 6.6], "optB88-vdW": [-0.24, 0.8, 4.3, 5.8, 6.8], "RPBE": [-0.13, 0.69, 5.4, 6.7, 7.6], "bonds_at_the_saddle": "Ti–C 3.13 Å", "log10_prefactor": 12.8}, {"step": "Ti(C6H6)* → Ti(cyclo[CCHCHCHCHCH])* + H*", "values": "as above"}, {"step": "Ti(cyclo[CCHCHCHCHCH])* → Ti* + cyclo[CCHCHCHCHCH]*", "values": "as above"}, {"step": "cyclo[CCHCHCHCHCH]* → cyclo[CCCHCHCHCH]* + H*", "times": "2", "rev-vdW-DF2": [0.2, 0.87, 5.4, 6.8, 7.8], "r²SCAN+rVV10": [0.16, 0.9, 5.1, 6.5, 7.5], "optB88-vdW": [0.18, 0.95, 4.6, 6.1, 7.1], "RPBE": [0.31, 1.02, 3.9, 5.5, 6.7], "bonds_at_the_saddle": "C–H 1.62 Å", "log10_prefactor": 14.4}, {"step": "cyclo[CCCHCHCHCH]* → cyclo[CCCCHCHCH]* + H*", "times": "2", "rev-vdW-DF2": [0.73, 1.26, 1.4, 3.5, 5.0], "r²SCAN+rVV10": [0.75, 1.37, 0.3, 2.6, 4.2], "optB88-vdW": [0.72, 1.39, 0.0, 2.4, 4.0], "RPBE": [0.71, 1.44, -0.5, 1.9, 3.6], "bonds_at_the_saddle": "C–H 1.82 Å", "log10_prefactor": 14.6}, {"step": "cyclo[CCCCHCHCH]* → CCHCHCHCC*", "times": "2", "rev-vdW-DF2": [-0.16, 1.16, 1.1, 3.2, 4.6], "r²SCAN+rVV10": [-0.22, 1.26, 0.1, 2.3, 3.9], "optB88-vdW": [-0.13, 1.26, 0.1, 2.3, 3.9], "RPBE": [0.07, 1.43, -1.7, 0.8, 2.6], "bonds_at_the_saddle": "C–C 1.99 Å", "log10_prefactor": 13.4}, {"step": "CCHCHCHCC* → CCCHCHCC* + H*", "times": "2", "rev-vdW-DF2": [0.3, 1.45, -0.4, 2.0, 3.7], "r²SCAN+rVV10": [0.43, 1.57, -1.7, 0.9, 2.8], "optB88-vdW": [0.43, 1.52, -1.1, 1.4, 3.2], "RPBE": [0.36, 1.58, -1.7, 0.9, 2.7], "bonds_at_the_saddle": "C–H 1.55 Å", "log10_prefactor": 14.8}, {"step": "2 H* → H2*", "times": "4", "values": "as above"}, {"step": "H2* → H2(g)", "times": "4", "values": "as above"}, {"step": "Ti* → Ti(s)", "values": "as above"}, {"step": "TiSi2(s) → TiSi(s) + Si*", "times": "2", "reaction_energy_eV": {"rev-vdW-DF2": -0.51, "r²SCAN+rVV10": -0.6, "optB88-vdW": -0.61, "RPBE": -0.53}}, {"step": "1/2 Ti(s) + Si* → 1/2 TiSi2(s)", "times": "2", "values": "as above"}]}, "by_thermodynamics": {"about": "Each reactant's most favourable overall reaction by itself or with the film, whatever its rate, among the calculated solids and this network's gases, by rev-vdW-DF2's free energy at 300 °C.", "Ti(C6H6)2": {"reaction": "11/3 TiSi2(s) + Ti(C6H6)2(g) → 22/3 SiC(s) + 14/3 TiC(s) + 6 H2(g)", "electronic energy, and free energy at 200, 300 and 400 °C with each gas at 1 bar, in eV": {"rev-vdW-DF2": [-7.34, -10.82, -11.26, -11.71], "r²SCAN+rVV10": [-8.46, -11.94, -12.38, -12.83], "optB88-vdW": [-8.57, -12.06, -12.5, -12.94], "RPBE": [-3.39, -6.87, -7.31, -7.76]}, "agreement": "The functionals agree on the sign at 300 °C, where they differ by up to 5.19 eV, or 48% of its mean size."}, "Si3H8": {"reaction": "Si3H8(g) → 3 Si(s) + 4 H2(g)", "electronic energy, and free energy at 200, 300 and 400 °C with each gas at 1 bar, in eV": {"rev-vdW-DF2": [-0.87, -2.29, -2.55, -2.82], "r²SCAN+rVV10": [-0.72, -2.15, -2.41, -2.68], "optB88-vdW": [-0.78, -2.2, -2.47, -2.74], "RPBE": [-0.21, -1.63, -1.89, -2.16]}, "agreement": "The functionals agree on the sign at 300 °C, where they differ by up to 0.66 eV, or 28% of its mean size."}}, "decomposition_in_the_gas": {"method": "Single points in Gaussian bases in our DFT code, on PBE0-D3(BJ) structures, for the single steps that a search with the learned potential OrbMol-v2 found likeliest. Saddles have transition-state theory's rates, and bonds that break without one a ceiling, from rejoining at every collision. The rates are for 10 Pa of the vapour in 100 Pa of N2, and are forward ones alone, so less is lost where the products rejoin. Surfaces, chains and routes of several steps aren't counted, and can be far faster. Against 5 measured rates of silanes' and aluminium alkyls' eliminations at high pressure, the rates were off by a mean factor of 18.1 in ωB97M-V, 19.8 in PBE0-D3(BJ) and 86.0 in r²SCAN-D4. As free-energy barriers, in ωB97M-V, 8 differences between them of over 0.2 eV (0.68 on average) were 29% off, and 100% had the right sign. So ωB97M-V missed our pass mark (tenfold, with differences under 50% off and 85% right in sign). No transition metal's rate was checked, nor the slowing at low pressure. These rates aren't in the simulation.", "Ti(C6H6)2": {"fastest_at_400_°C": "Ti(C6H6)2 → Ti(C6H6) + C6H6", "doubts": ["Some of these results are doubtful; see the notes after them."], "log10 of a ceiling on the calculated channels' forward rate per second at 200, 300 and 400 °C": {"ωB97M-V": [-10.7, -5.3, -1.5], "PBE0-D3(BJ)": [-13.1, -7.3, -3.2], "r²SCAN-D4": [-14.2, -8.2, -4.0], "ωB97M(2)": [-18.5, -11.7, -7.0], "CCSD(T)": [-18.9, -12.1, -7.3]}, "notes_on_the_results": {"doubts": ["The fastest channel, Ti(C6H6)2 → Ti(C6H6) + C6H6, needs a change of spin, so its real rate may be lower by many powers of ten.", "ωB97M-V's energy of Ti(C6H6)2 → Ti(C6H6) + C6H6 is 75 kJ/mol below CCSD(T)'s 360 (both electronic), so the main value is unsure.", "The energy of Ti(C6H6)2 → Ti(C6H6) + C6H6 by ωB97M(2) lies 39 kJ/mol outside the other functionals' 286 to 318 (all electronic). Either side may be wrong."]}}, "Si3H8": {"fastest_at_400_°C": "Si3H8 → SiH3SiH + SiH4", "log10 of a ceiling on the calculated channels' forward rate per second at 200, 300 and 400 °C": {"ωB97M-V": [-6.4, -2.3, 0.6], "PBE0-D3(BJ)": [-8.8, -4.2, -1.2], "r²SCAN-D4": [-8.9, -4.2, -1.1], "ωB97M(2)": [-6.9, -2.7, 0.2], "CCSD(T)": [-7.0, -2.7, 0.2]}}}}, "simulated_growth": {"about": "Simulated every 25 °C. Growth is the metal's atoms a nm² in the last cycle, and counts from 0.15. It's unlimited, as in chemical vapour deposition, if it's over 30 or if a dose of the precursor by itself still deposits over a quarter as much after 200 to 1,900 s of it, on the shared steps, which lack any traps or routes that this cycle's add. That deposit may then still be changing, by tenfold or more. What one reactant deposits otherwise is named at about that share, and etching is a net loss of the metal. Such rates assume an endless supply of gas. Self-limited growth needn't be saturated, since the cycle may clear the residues that stop a reactant by itself. A window is where growth is self-limited, the metal's share of the deposit is within 9 at.% of the film's, the precursor doesn't go on depositing with its residues, and no foreign solid is named. One is named only if it's favoured at the end of every dose (in unlimited growth, of the precursor's), among the elements and the incomplete set of compounds, nearly all binary, that were calculated. The face also has to hold over one atom a nm² of each of its foreign elements, even if only in whole ligands, so a solid may be favoured within a window too. Of several, the one that gains most for each of its atoms is named, though another may be more stable. All four functionals put every checked deposition from a halide, a carbonyl or RuO4 too far uphill, by about half of its enthalpy's mean size, so a lack of growth, or etching, may be false even where they agree.", "doubt": "The precursor's carbon has no sink in the model's main runs, so any that stays shuts the face, and limits the growth by assumption. A lack of deposition by the precursor alone, or a window's upper end, is therefore no sign that it's stable. In the other limit, if its carbon can also become graphite with no barrier, which may be too easy, the precursor alone first goes on depositing at 325 °C in rev-vdW-DF2. Only bare C atoms and chains become graphite, so any other fragments can jam the face, and delay that by over 100 K. Near or below the simulated amounts of Si*, DFT's layers rebuild the face or react, so their saturation is unsure, and a real face may go on reacting.", "rev-vdW-DF2": {"outcomes": {"50 °C": "no growth of TiSi2", "75 to 650 °C": "no growth of TiSi2, with solid SiC favoured"}, "°C": [100, 150, 200, 250, 300, 350, 400], "Ti in a cycle": [0, 0, 0, 0, 0, 0, 0], "Si in a cycle": [0, 0, 0, 0.0051, 0, 0, 0], "Ti from the precursor alone, with no sink for its carbon": [0, 0, 0, 0.01, 0, 0, 0], "Ti from the precursor alone, if its residues can form solids, and its carbon graphite, with no barrier": [0, 0, 0, 0.011, 0.0072, 1.5, 2.9], "still_changing_in_the_last_cycle": "250 °C", "C left in broken ligands by its first dose": [12, 16, 17, 17, 17, 17, 17], "at_400_°C_where_the_cycles_give_no_growth": {"left_on_each_nm2": {"Si*": 15, "C2*": 8.1}, "most_limiting_step": "The face is still slowly filling with C, of which the doses remove less than they bring."}}, "r²SCAN+rVV10": {"outcomes": {"50 °C": "no growth of TiSi2", "75 to 650 °C": "no growth of TiSi2, with solid SiC favoured"}, "°C": [100, 150, 200, 250, 300, 350, 400], "Ti in a cycle": [0, 0, 0, 0, 0, 0, 0], "Si in a cycle": [0, 0, 0, 0.0085, 0, 0, 0], "Ti from the precursor alone, with no sink for its carbon": [0, 0, 0, 0, 0.018, 0, 0], "Ti from the precursor alone, if its residues can form solids, and its carbon graphite, with no barrier": [0, 0, 0, 0, 0.029, 0.26, 2.5], "still_changing_in_the_last_cycle": "275 °C", "C left in broken ligands by its first dose": [12, 17, 17, 17, 17, 17, 17], "at_400_°C_where_the_cycles_give_no_growth": {"left_on_each_nm2": {"Si*": 14, "C2*": 8.1}, "most_limiting_step": "The face is still slowly filling with C, of which the doses remove less than they bring."}}, "optB88-vdW": {"outcomes": {"50 °C": "no growth of TiSi2", "75 to 650 °C": "no growth of TiSi2, with solid SiC favoured"}, "°C": [100, 150, 200, 250, 300, 350, 400], "Ti in a cycle": [0, 0, 0.0061, 0, 0, 0, 0], "Si in a cycle": [0, 0, 0.012, 0, 0, 0, 0], "Ti from the precursor alone, with no sink for its carbon": [0, 0, 0, 0.0064, 0, 0, 0], "Ti from the precursor alone, if its residues can form solids, and its carbon graphite, with no barrier": [0, 0, 0, 0.012, 0, 1.4, 3.1], "C left in broken ligands by its first dose": [10, 12, 15, 17, 16, 16, 16], "at_400_°C_where_the_cycles_give_no_growth": {"left_on_each_nm2": {"Si*": 14, "C2*": 8.1}, "most_limiting_step": "None was found within a few cycles, but making CHC* + H* → C2H2* ten times faster both ways helps later. Over the last 20 of 200 more cycles the mean growth is 3.6e-06 with that haste, and 1.7e-06 without. No other step was followed so long."}}, "RPBE": {"outcomes": {"50 to 650 °C": "no growth of TiSi2"}, "°C": [100, 150, 200, 250, 300, 350, 400], "Ti in a cycle": [0, 0, 0, 0, 0, 0, 0], "Si in a cycle": [0, 0, 0, 0, 0, 0, 0], "Ti from the precursor alone, with no sink for its carbon": [0, 0, 0, 0, 0, 0, 0], "Ti from the precursor alone, if its residues can form solids, and its carbon graphite, with no barrier": [0, 0, 0, 0, 0, 0, 0], "C left in broken ligands by its first dose": [0, 0, 0, 0, 0, 0, 0], "at_400_°C_where_the_cycles_give_no_growth": {"left_on_each_nm2": {"Si*": 14}, "most_limiting_step": "Ti(C6H6)2* → Ti(cyclo[CCHCHCHCHCH])(C6H6)* + H*, in the dose and purge of Ti(C6H6)2. Its barrier on the bare face is 1.11 eV. Made ten times faster both ways, it raises the growth a few cycles later from 7.8e-07 to 5.3e-06, the most of 25 tried that pile up no residue. Over the last 20 of 200 more cycles the mean growth is 5.2e-06 with that haste, and 7.8e-07 without."}}, "rev-vdW-DF2, if every adsorbate crowds every other": {"50 to 175 °C": "no growth of TiSi2", "200 to 225 °C": "no growth of TiSi2, with solid SiC favoured", "250 to 325 °C": "no growth of TiSi2, with solid C favoured", "350 to 500 °C": "no growth of TiSi2", "525 to 650 °C": "no growth of TiSi2, with solid C favoured"}}, "one_simulated_cycle": {"about": "Cycle 100 of rev-vdW-DF2's simulation at 400 °C, on each nm². Only the largest amounts are given.", "doses": [{"dose": "Ti(C6H6)2", "gases_given_off_less_taken_up": {}, "left_after_its_purge": {"Si*": 15, "C2*": 8.1}, "change_in_solids": {}}, {"dose": "Si3H8", "gases_given_off_less_taken_up": {}, "left_after_its_purge": {"Si*": 15, "C2*": 8.1}, "change_in_solids": {}}]}, "simulated_window_up_to_400_°C": {"rev-vdW-DF2": "none", "r²SCAN+rVV10": "none", "optB88-vdW": "none", "RPBE": "none", "agreement": "No functional has one.", "rev-vdW-DF2, if every adsorbate crowds every other": "none"}}